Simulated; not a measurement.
{"formula": "Na3Li3MnI8", "space_group": "R-3m", "property": "magnetic ordering temperature, exchange couplings and magnons", "method": {"name": "r²SCAN+U+rVV10 (U = 1.7 eV on Mn) fit to collinear orders' energies, with a classical Monte Carlo", "program": "The DFT code and UppASD 6.0.2", "known_error": "On oxides and fluorides with a U it was mostly too low, and came within a quarter of the measured ordering temperature for 7 of 9 in our first test but only 1 of 11 in a second, where it gave 0.1 to 2 times the measured one, and it was far too high for a ferromagnetic iodide."}, "notes": ["These values belong to the calculated collinear order, which may well not be the real one, and another order would have others.", "The couplings are from the energies of collinear orders, with the relaxed crystal held. 6 runs were made, in cells of up to 30 atoms. The k-meshes have 12 to 16 points.", "The model leaves out anisotropy, which can hold a collinear order against a small gain.", "The Curie–Weiss temperature is much rougher than an ordering temperature, and can have the wrong sign where couplings compete.", "A coupling's neighbours are the number of such pairs that an atom of its first site has, on average.", "With the same couplings, quantum spins S would have mean-field and Curie–Weiss temperatures (S + 1)/S times as large as these classical ones.", "With a U the couplings and magnons may still be too strong. Classical spins order too low, which can hide that in the temperature.", "The values leave out spin–orbit coupling.", "The remaining notes are on the crystal's structure and ground state.", "In our tests on five chlorides and bromides, the gap in r²SCAN with a U was up to 1.5 eV too narrow.", "r²SCAN+U+rVV10 can choose the wrong magnetic order, or give one to a crystal that really has none."], "caution": "Some of these results are doubtful; see the notes after them.", "values": {"neel_temperature_K": null, "mean_field_temperature_K": null, "curie_weiss_temperature_K": -5.9, "model_keeps_the_order": false, "magnon_bandwidth_meV": null, "mean_spins_with_what_they_induce_μB": {"Mn": 5.0}, "chief_couplings": [{"pair": "Mn–Mn", "distance_Å": 8.6, "neighbours": 6, "spins": "67% opposed", "J_meV": -0.16}, {"pair": "Mn–Mn", "distance_Å": 8.78, "neighbours": 6, "spins": "67% opposed", "J_meV": -0.09}]}, "structure": {"cell": {"a": 8.604, "c": 21.715}, "sites": [["Na", "9d", 0.5, 0, 0.5], ["Li", "9e", 0.5, 0, 0], ["Mn", "3a", 0, 0, 0], ["I", "6c", 0, 0, 0.2558], ["I", "18h", 0.164, 0.836, 0.0761]], "relaxed_in": "r²SCAN+U+rVV10 (U = 1.7 eV on Mn)", "starting_structure": "a calculated one from the Alexandria database"}, "ground_state": {"method": "r²SCAN+U+rVV10", "program": "dft", "energy_above_hull_meV_per_atom": 9, "magnetic_order": "antiferromagnetic"}, "notes_on_the_results": {"notes": ["They are fitted to E = −Σ J e·e over pairs of unit vectors, so a positive J favours parallel spins. There are 2 couplings, out to 8.8 Å, which take in those of longer bonds. The fit misses the energies by 0.01 meV per spin, where those energies span 1.0 meV per spin.", "All of one atom's couplings add up to: Mn +0.50 meV. In such a sum each counts as positive where it favours this order. In the model, parallel spins lie 1.0 meV per spin above this order, with the structure held.", "Cooled in UppASD, the model ends in a spiral or canted state, 0.02 meV per spin below this order. That gain is 6.5% of the cooled state's energy. In that state the Mn–Mn pairs at 8.60 Å that are parallel in this order have a mean cosine of −0.87, and the Mn–Mn pairs at 8.60 Å that are opposed in this order have a mean cosine of −0.24.", "In a classical Monte Carlo (UppASD) the cooled state orders at 0.69 K, against 2.1 K in mean field. Since that state isn't the collinear order that was calculated, neither of its temperatures is given as a value. In one direction the order has next to no stiffness, so the Monte Carlo's figure depends much on the shape of the sample that was simulated, and isn't given as a value.", "The remaining notes are on the crystal's structure and ground state.", "The spins lie 8.6 Å or more apart and hardly couple, so they would be paramagnetic at all but the lowest temperatures."]}, "run_times": {"this_property": ["r²SCAN+U+rVV10 single point, 6 runs (30 atoms, spin-polarised): from 7 s (16 k-points) to 29 s (15 k-points) on 16 vCPUs, summing to 1.8 min.", "UppASD, classical Heisenberg Monte Carlo temperature scan with the model's ground state (2 spins and 12 couplings per cell, supercells of some thousands of spins): 27 s on 16 vCPUs (Intel Xeon).", "Together these used 36 vCPU-minutes."]}}